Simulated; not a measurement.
{"formula": "C8H34Co4N4O18P6", "space_group": "P-1", "property": "band gap", "method": {"name": "HSE06, without phonons or spin–orbit coupling", "program": "dft", "known_error": "In our tests on 44 magnetic insulators of 3d metals, HSE06 missed the measured gap, mostly an edge of absorption, by 0.7 eV on average, and was usually too wide."}, "notes": ["Excitations within a partly filled d shell can absorb light far below this gap.", "Coordinates of k are in the reciprocal axes of the conventional cell.", "The remaining notes are on the crystal's structure and ground state.", "r²SCAN+rVV10 can choose the wrong magnetic order, or give one to a crystal that really has none."], "caution": "The crystal's structure or ground state is in some doubt; see the notes after the results.", "values": {"band_gap_eV": 5.21, "gap_type": "direct", "valence_top_at": "zone-boundary point k = (0.5, 0.5, 0.5)", "conduction_bottom_at": "zone-boundary point k = (0.5, 0.5, 0.5)", "least_direct_gap_eV": 5.21}, "structure": {"cell": {"a": 7.608, "b": 8.712, "c": 11.851, "alpha": 75.55, "beta": 78.46, "gamma": 69.29}, "sites": [["N", "2i", 0.0527, 0.2241, 0.1778], ["N", "2i", 0.325, 0.013, 0.4637], ["H", "2i", 0.0228, 0.2363, 0.2658], ["H", "2i", 0.0263, 0.9935, 0.7764], ["H", "2i", 0.0591, 0.6279, 0.4452], ["H", "2i", 0.0788, 0.6808, 0.9764], ["H", "2i", 0.1124, 0.03, 0.0852], ["H", "2i", 0.123, 0.5328, 0.8849], ["H", "2i", 0.1456, 0.5309, 0.2588], ["H", "2i", 0.1326, 0.2248, 0.8168], ["H", "2i", 0.17, 0.2611, 0.1426], ["H", "2i", 0.1816, 0.0826, 0.4532], ["H", "2i", 0.2224, 0.9712, 0.2153], ["H", "2i", 0.2365, 0.6888, 0.8434], ["H", "2i", 0.2689, 0.8868, 0.6348], ["H", "2i", 0.2956, 0.086, 0.6236], ["H", "2i", 0.3529, 0.9028, 0.4347], ["H", "2i", 0.3905, 0.236, 0.4233], ["H", "2i", 0.4262, 0.1393, 0.3017], ["Co", "2i", 0.4653, 0.388, 0.6623], ["Co", "2i", 0.4752, 0.7623, 0.9857], ["C", "2i", 0.0934, 0.0452, 0.1756], ["C", "2i", 0.1075, 0.6615, 0.8865], ["C", "2i", 0.3505, 0.9699, 0.5901], ["C", "2i", 0.4431, 0.1165, 0.394], ["P", "2i", 0.1554, 0.6514, 0.5262], ["P", "2i", 0.3198, 0.5141, 0.1866], ["P", "2i", 0.3131, 0.1352, 0.8524], ["O", "2i", 0.0195, 0.7931, 0.585], ["O", "2i", 0.2144, 0.4849, 0.6125], ["O", "2i", 0.2975, 0.6844, 0.1059], ["O", "2i", 0.3277, 0.6994, 0.456], ["O", "2i", 0.3209, 0.205, 0.9568], ["O", "2i", 0.3221, 0.9522, 0.8835], ["O", "2i", 0.3435, 0.3753, 0.1219], ["O", "2i", 0.475, 0.4633, 0.2659], ["O", "2i", 0.4599, 0.1659, 0.7478]], "relaxed_in": "r²SCAN+rVV10", "starting_structure": "a measured one from the Crystallography Open Database"}, "ground_state": {"method": "r²SCAN+rVV10", "program": "dft", "energy_above_hull_meV_per_atom": 114, "band_gap_eV": 2.35, "magnetic_order": "antiferromagnetic", "kind_of_order_is_decided_in_this_method": false}, "notes_on_the_results": {"notes": ["The remaining notes are on the crystal's structure and ground state.", "The magnetic order is undecided, since the lowest states are too close to rank with confidence.", "The gap depends on the order: in r²SCAN+rVV10 and on the same k-points, another state, with a net moment of 3.0 μB per formula unit, has a gap that is 0.09 eV narrower."]}, "run_times": {"this_property": ["HSE06 single point with band energies (74 atoms, 12 k-points, bands at 6 k-points, spin-polarised): 1.9 min on 32 vCPUs (AMD EPYC)."]}}